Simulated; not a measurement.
{"formula": "Rb2TlCd2F7", "space_group": "I4/mmm", "property": "relaxed structure and formation energy", "method": {"name": "r²SCAN", "program": "our DFT code", "known_error": "On oxides and halides in our tests, it missed measured formation enthalpies by 0.07 eV per atom and volumes by 1% on average. Its competing phases and elements may have used any of our builds. Put on one zero, their energies agreed within 0.13 meV per atom in nine of ten, but about one magnetic run in fifty ended in another state."}, "notes": ["A learned potential took the relaxation's first steps, and DFT finished it. No distortion of lower symmetry was looked for, except any that an order of spins or orbitals brings, so the crystal may be unstable against one.", "The values with spin–orbit coupling rest on a further run, with no atom moved. All the others leave it out. In our tests on six compounds, our DFT code and VASP differed by 0.01 eV per atom on average in the coupling's effect on the formation energy.", "The hull is built from a list of measured and predicted phases of these elements, in the same method. Most of those were relaxed by a learned potential and then loosely by DFT, which in a few left the potential's cell as it was.", "Without spin–orbit coupling, which lowers free atoms of Tl, Pb, Bi and Po, the cohesive energy is too high.", "A label such as F1 counts that element's sites, in the structure's order.", "The formation energy is relative to bcc Rb, hcp Tl, hcp Cd and F₂ molecules.", "Our list of phases has no other structure of this formula, so none was compared.", "Without spin–orbit coupling, the gap in r²SCAN of a halide of Tl or Pb is typically about 10% too narrow."], "values": {"formation_energy_eV_per_atom": -2.552, "energy_above_hull_meV_per_atom": 22, "cohesive_energy_eV_per_atom": 3.54, "band_gap_eV": 4.59, "gap_is_direct": false, "least_direct_gap_eV": 5.01, "density_g_per_cm3": 5.52, "volume_Å3_per_atom": 18.38, "magnetic_order": "none", "formation_energy_with_spin_orbit_eV_per_atom": -2.533, "band_gap_with_spin_orbit_eV": 4.5, "least_direct_gap_with_spin_orbit_eV": 4.75, "dimensions_of_bonding": 3, "is_polar": false, "nearest_neighbours_Å": {"Cd–F": 2.2, "Rb–F": 2.73, "Tl–F": 3.1}, "neighbours": {"Rb": "9 F (1 at 2.73, 4 at 2.98 and 4 at 3.13 Å)", "Tl": "12 F (8 at 3.10 and 4 at 3.12 Å) [TlF₁₂ cuboctahedron]", "Cd": "6 F (1 at 2.20 and 5 at 2.21 Å) [CdF₆ octahedron]", "F1": "2 Cd at 2.21 Å (180° apart) and 4 Tl at 3.12 Å", "F2": "1 Cd at 2.20 Å and 5 Rb (1 at 2.73 and 4 at 3.13 Å)", "F3": "2 Cd at 2.21 Å (178° apart), 2 Rb at 2.98 Å and 2 Tl at 3.10 Å"}, "shortest_distances_of_other_pairs_Å": {"Rb–Cd": 3.69, "Tl–Cd": 3.83}, "lowest_mixture_of_other_formulas": [{"formula": "RbCdF3", "space_group": "Pm-3m", "share_of_atoms": 0.833, "formation_energy_eV_per_atom": -2.712, "structure_is_from": "the Materials Project"}, {"formula": "TlF", "space_group": "Pbcm", "share_of_atoms": 0.167, "formation_energy_eV_per_atom": -1.882, "structure_is_from": "the Materials Project"}], "energy_above_that_mixture_meV_per_atom": 22}, "structure": {"cell": {"a": 4.414, "c": 22.635}, "sites": [["Rb", "4e", 0, 0, 0.1845], ["Tl", "2a", 0, 0, 0], ["Cd", "4e", 0, 0, 0.4022], ["F", "2b", 0, 0, 0.5], ["F", "4e", 0, 0, 0.305], ["F", "8g", 0, 0.5, 0.096]], "relaxed_in": "r²SCAN", "before_relaxation": {"source": "a calculated one from the Alexandria database", "space_group": "I4/mmm", "cell": {"a": 4.503, "c": 22.997}, "sites": [["Rb", "4e", 0, 0, 0.1851], ["Tl", "2a", 0, 0, 0], ["Cd", "4e", 0, 0, 0.4019], ["F", "2b", 0, 0, 0.5], ["F", "4e", 0, 0, 0.3047], ["F", "8g", 0, 0.5, 0.0965]]}}, "notes_on_the_results": {"notes": ["Through its 12 F, Tl shares faces with 4 Tl and 8 Cd, and corners with 4 Tl. Through its 6 F, Cd shares faces with 4 Tl, and corners with 5 Cd (Cd–F–Cd 178 to 180°). That count leaves out Rb.", "No moments survive from a start with parallel spins.", "The band gap is indirect, from the zone-boundary point k = (0.5, 0.5, 0.5) to the zone-boundary point k = (0, 0, 1). The least direct gap lies at the zone-boundary point k = (0.5, 0, 0.5). Here k is in the reciprocal axes of the conventional cell."]}, "run_times": {"relaxation_and_ground_state": ["The learned potential PET-MAD, first guess at the structure, which DFT may not use (12 atoms): 13 s on 4 vCPUs (AMD EPYC).", "Our DFT code, r²SCAN single point, 2 runs (12 atoms): 6 s (25 k-points) and 8 s (49 k-points, spin-polarised) on 4 vCPUs.", "Our DFT code, r²SCAN relaxation (12 atoms, 49 k-points, 5 steps): 10 s on 4 vCPUs (AMD EPYC).", "Our DFT code, r²SCAN relaxation (12 atoms, 243 k-points, 2 steps): 8 s on 16 vCPUs (Intel Xeon).", "Our DFT code, r²SCAN single point with band energies, 2 runs (12 atoms, 49 k-points): 11 s (bands at 25 k-points) and 15 s (bands at 48 k-points) on 4 vCPUs (Intel Xeon).", "Our DFT code, r²SCAN+SOC single point with band energies (12 atoms, 25 k-points, bands at 9 k-points): 19 s on 4 vCPUs (Intel Xeon).", "Together these used 7.6 vCPU-minutes."]}}